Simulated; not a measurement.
{"formula": "Ba2SrPuO6", "space_group": "P2_1/c", "property": "altermagnetism and spin splitting", "method": {"name": "r²SCAN+U (U = 1 eV on Pu)", "program": "dft", "known_error": "Its classing of a given order agreed with a second analysis for all 137 antiferromagnets in our tests, so it is as sure as the calculated order and structure."}, "notes": ["In the calculated order, spins are parallel out to 6.21 Å, and opposed in all of the Pu–Pu pairs at 6.23 Å and in 2/3 at 6.26 Å. The real crystal's pattern can be another.", "The values leave out spin–orbit coupling.", "The remaining notes are on the crystal's structure and ground state.", "The moments on plutonium are the spins alone, without the orbital moment, which opposes the spin and is usually as large or larger. The real moments on plutonium, and their order, may be quite different, or they may vanish.", "With spin–orbit coupling a gap in r²SCAN+U is usually too narrow, so it needn't be nearer the real one than the gap without.", "r²SCAN+U can choose the wrong magnetic order, or give one to a crystal that really has none."], "caution": "The crystal's structure or ground state is in some doubt; see the notes after the results.", "structure": {"cell": {"a": 6.23, "b": 6.259, "c": 10.737, "beta": 124.93}, "sites": [["Ba", "4e", 0.2558, 0.0328, 0.7497], ["Sr", "2a", 0, 0, 0], ["Pu", "2d", 0.5, 0, 0.5], ["O", "4e", 0.1881, 0.0286, 0.2729], ["O", "4e", 0.2746, 0.6895, 0.039], ["O", "4e", 0.3596, 0.2344, 0.0492]], "relaxed_in": "r²SCAN+U (U = 1 eV on Pu)", "starting_structure": "a calculated one from the Alexandria database"}, "values": {"is_altermagnet": false, "largest_spin_moment_within_a_sphere_μB": 2.13, "best_other_order_less_best_altermagnet_meV_per_magnetic_atom": -1.6}, "ground_state": {"method": "r²SCAN+U", "program": "dft", "energy_above_hull_meV_per_atom": 0, "magnetic_order": "antiferromagnetic"}, "notes_on_the_results": {"notes": ["It isn't an altermagnet, since a translation takes one spin's atoms to the other's, which makes the two spins' bands the same at every k-point. Of the orders that were searched, the best altermagnet lies 1.6 meV per Pu higher. That compares the best order of each sort on the structure and k-points of the search's rougher runs, and so leaves out what each gains by relaxing.", "The remaining notes are on the crystal's structure and ground state.", "The ground state's band edges weren't searched for again with spin–orbit coupling, so its gap with that may be too wide."]}}